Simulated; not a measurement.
{"formula": "Ba3Cu2O5", "space_group": "Immm", "property": "Raman spectrum", "method": {"name": "harmonic modes at Γ, from force constants by displacements in r²SCAN", "program": "The DFT code, with our own scripts for the modes and their symmetries", "known_error": "In our tests on 11 magnets with a gap, ten of them with a U, half of 62 measured Raman lines were met within 1.2%, and nine in ten within 3.8%."}, "notes": ["Only a few kinds of bond are examined in naming a mode's motion, so it may also stretch others.", "The magnetic order has less symmetry than the atoms, and the modes are averaged over its domains, so any splitting that it causes is left out.", "Scattering by magnons is left out.", "The remaining notes are on the crystal's structure and ground state.", "r²SCAN can choose the wrong magnetic order, or give one to a crystal that really has none."], "caution": "The crystal's structure or ground state is in some doubt; see the notes after the results.", "structure": {"cell": {"a": 3.806, "b": 4.063, "c": 21.003}, "sites": [["Ba", "2a", 0, 0, 0], ["Ba", "4i", 0, 0, 0.1845], ["Cu", "4i", 0, 0, 0.4065], ["O", "2c", 0.5, 0.5, 0], ["O", "4i", 0, 0, 0.3147], ["O", "4j", 0.5, 0, 0.095]], "relaxed_in": "r²SCAN", "starting_structure": "a calculated one, made by putting other elements into a structure from the Materials Project or the Crystallography Open Database and relaxing it with the learned potential PET-OMat"}, "values": {"lines_allowed_by_symmetry": 12, "strongest_line_cm-1": null, "strongest_line_percent_of_area": null, "strongest_line_efficiency_1e-9_per_cm_per_sr": null, "total_efficiency_1e-9_per_cm_per_sr": null, "lines": [{"frequency_cm-1": 69, "symmetry": "B2g", "kinetic_energy_and_motion": "Ba 74%"}, {"frequency_cm-1": 76, "symmetry": "B3g", "kinetic_energy_and_motion": "Ba 84%"}, {"frequency_cm-1": 128, "symmetry": "Ag", "kinetic_energy_and_motion": "Ba 91%"}, {"frequency_cm-1": 142, "symmetry": "B2g", "kinetic_energy_and_motion": "Cu 52%, Ba 25%, O 23%"}, {"frequency_cm-1": 159, "symmetry": "B3g", "kinetic_energy_and_motion": "Cu 67%, O 17%, Ba 15%"}, {"frequency_cm-1": 199, "symmetry": "B2g", "kinetic_energy_and_motion": "O 81%, Cu 19%"}, {"frequency_cm-1": 209, "symmetry": "Ag", "kinetic_energy_and_motion": "Cu 77%, O 16%"}, {"frequency_cm-1": 285, "symmetry": "B3g", "kinetic_energy_and_motion": "O 79%, Cu 21%; stretches Cu–O"}, {"frequency_cm-1": 299, "symmetry": "B2g", "kinetic_energy_and_motion": "O 84%"}, {"frequency_cm-1": 387, "symmetry": "B3g", "kinetic_energy_and_motion": "O 98%; stretches Cu–O"}, {"frequency_cm-1": 391, "symmetry": "Ag", "kinetic_energy_and_motion": "O 99%"}, {"frequency_cm-1": 483, "symmetry": "Ag", "kinetic_energy_and_motion": "O 81%, Cu 18%; stretches Cu–O"}], "optical_modes_by_where_symmetry_allows_them": {"Raman": "4Ag + 4B2g + 4B3g", "infrared": "5B1u + 5B2u + 5B3u"}}, "ground_state": {"method": "r²SCAN", "program": "dft", "energy_above_hull_meV_per_atom": 26, "magnetic_order": "antiferromagnetic"}, "notes_on_the_results": {"notes": ["The lines' areas aren't calculated. The DFT code gives a magnet's only in a GGA, and in PBEsol without a U this one has no gap, or almost none.", "A separate calculation of its harmonic spectrum, by frozen waves, found no imaginary mode at its own wavevectors.", "The remaining notes are on the crystal's structure and ground state.", "Without a U, the gap in r²SCAN of a compound with moments on an open d shell can be several times too narrow."]}, "run_times": {"this_property": ["r²SCAN finite-difference Γ-point phonons with their ground state (20 atoms, 64 k-points, spin-polarised): 45 min on 16 vCPUs (AMD EPYC).", "PBEsol single point (20 atoms, 32 k-points, spin-polarised): 22 s on 4 vCPUs (AMD EPYC).", "Together these used 12 vCPU-hours."]}}